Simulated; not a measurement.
{"fragment": "NH3", "formula": "H3N", "covered_by": "(EtCp)*, 3 in the cell, or 1.9 a nm²", "abbreviations": {"EtCp": "ethylcyclopentadienyl, C7H9"}, "face": "Rh(111)", "about": "Part of a network of reactions for the thermal atomic layer deposition of Rh on itself. The slab was cut from the crystal at rev-vdW-DF2's lattice (a = 3.811 Å), and is 6.6 Å thick, with its lowest 50% of atoms held. In rev-vdW-DF2's tests of this slab with Cl, CO and an adatom, a finer k-mesh than the energies' moved an energy of adsorption by up to 0.01 eV (0.6%), a wider cell (where the site was the same) by 0.04 eV (2.1%), and more held layers by 0.06 eV (3.0%), where the percentages are of those energies' mean size. The clean slab has no moment in rev-vdW-DF2, but r²SCAN+rVV10 has a magnetic state that is 3 meV an atom lower, which isn't used.", "method": "Plane-wave PAW DFT in our DFT code. rev-vdW-DF2 made the structures and vibrations, from starts that learned potentials proposed, and r²SCAN+rVV10, optB88-vdW and RPBE are single points on those structures. optB88-vdW is close kin to rev-vdW-DF2, so their agreement shows little. RPBE has no dispersion, so it binds large fragments too weakly, to the slab and to each other. A star marks what is adsorbed. Energies are electronic, with no zero-point energy unless they say so. PET-MAD ran with D3 dispersion. The slab is Rh100, with its lowest 50 atoms held, in a cell of 1.57 nm² by 25 Å, with a dipole correction. Its k-mesh is 2×2 shifted for structures and 3×3 for energies, which are extrapolated from a Gaussian smearing of 0.2 eV. Each energy had a search for lower electronic states. rev-vdW-DF2's also tested for a magnet, and the other methods have spin only where it found one. In a bond or a structure the slab's atoms are marked (s) and the layer's (l), and z is from the slab's highest atom under the layer alone. Atoms count as bonded within 1.22 times the sum of their covalent radii plus 0.1 Å, and hollows of different stacking aren't told apart. Wavenumbers are with the slab held still, so by the reduced mass the stretch of a bond to one of its atoms is too low, by up to about half where that atom is much the lighter. The layer is held still too, so the stretch of a heavy atom's bond to one of its light atoms can be several times too low. The layer's copies are spectators, and whatever the equation names is added to them. Every structure has that same count, which stay whole on the slab but are arranged anew, and its energy is taken against the layer alone, as its own search arranged it, which needn't be the lowest way. What is added can squeeze the spectators into the rest of a small cell, which can cost more than on a wide face at this coverage. Only a metal atom that is added, bare or in a complex, may bond to spectators, and not if one of its ligands is their like. Any other bond to one counts as another species, and so as another step. Whether such a layer would form, or last at a process's temperature, isn't tested here.", "the_layer_alone_in_rev-vdW-DF2": {"copies_by_their_bonds": {"C to 1 Rh (×5)": 3}}, "known_errors": ["Against 9 binding energies of H, O and small molecules on Ru, Rh and Ir, derived from measurements, the mean absolute error was 0.33 eV (29% of the mean size) in rev-vdW-DF2, 0.49 (43%) in r²SCAN+rVV10, 0.33 (29%) in optB88-vdW and 0.29 (25%) in RPBE. In rev-vdW-DF2, all of them were too strong. RPBE's error is mostly that of NH₃ and two alkanes, which it binds too weakly or not at all. In rev-vdW-DF2, 7 differences between them of over 0.2 eV (0.61 on average) were 25% off, and 100% had the right sign. So rev-vdW-DF2 missed our pass mark (0.2 eV and 25%, with differences under 50% off and 85% right in sign). Trends between faces are barely tested. No measured case had a halogen, a precursor or a large ligand, or was on Mo or a compound.", "That check is of clean faces. Among spectators only two values were checked, water's binding among O on Ru and CO's barrier to burning among O on Rh (with 0.44 of a layer, against the measured 0.5), and the mean absolute error was 0.18 eV (20% of the mean size) in rev-vdW-DF2, 0.33 (37%) in r²SCAN+rVV10, 0.18 (21%) in optB88-vdW and 0.27 (30%) in RPBE. These are too few for a pass.", "A lower arrangement may exist. A fragment that is no step's reactant has seldom had such a start.", "Of 161 random states and tops on covered faces, a search twice as long from another seed found one lower by over 0.1 eV for 29 (18%), by 1.12 eV at most, and only a higher one for 25. It found one for 1 of the 2 that had none.", "In 14 random cases with no spin in the narrower cells, VASP's r²SCAN+rVV10 gave the saddles' heights over their two ends within 0.008 eV of this program's on average (1.0% of their mean size), and 0.04 eV at worst."], "search": "The learned potential PET-MAD relaxed 69 starts, and then 32 changes to the lowest. Another learned potential relaxed the lowest again. DFT relaxed 4 of the proposed structures.", "reaction": "NH3(g) → NH3*", "its_energy_eV": {"covered": {"rev-vdW-DF2": -0.7, "r²SCAN+rVV10": -0.83, "optB88-vdW": -0.72, "RPBE": -0.04, "range": "0.79 eV, 138% of their mean size (0.13 eV without RPBE)", "signs": "agree"}, "clean": {"rev-vdW-DF2": -1.14, "r²SCAN+rVV10": -1.26, "optB88-vdW": -1.13, "RPBE": -0.59}}, "rise_from_the_clean_face_eV": {"rev-vdW-DF2": 0.43, "r²SCAN+rVV10": 0.43, "optB88-vdW": 0.41, "RPBE": 0.55, "range": "0.14 eV, 31% of their mean size (0.02 eV without RPBE)", "signs": "agree"}, "in_rev-vdW-DF2": {"bonded": "N to 1 Rh", "bonded_on_the_clean_face": "N to 1 Rh", "bonds_to_the_slab_Å": {"N1–Rh(s)": [2.16]}, "own_bonds_Å": {"N1–H2": 1.02, "N1–H3": 1.02, "N1–H4": 1.02}, "bader_charge_e": 0.15, "bader_charges_e": {"N1": -0.98, "H2": 0.38, "H3": 0.37, "H4": 0.38}, "work_function_eV": {"the_layer_alone": 3.77, "with_it": 3.51}, "wavenumbers_cm-1": "101 149 168 329 560 577 1099 1561 1577 3316 3427 3444", "to_the_nearest_spectators_Å": ["H3–H(l) 2.19", "H2–H(l) 2.19", "H4–H(l) 2.30"], "structure_Å": "N1 0.00 0.00 2.01; H2 0.12 0.93 2.43; H3 -0.81 -0.47 2.42; H4 0.84 -0.55 2.21; Rh(s) -0.17 0.14 -0.14; H(l) -2.89 -1.16 2.36; H(l) 1.05 2.89 2.24; H(l) 2.95 -1.44 2.39"}, "notes": ["Some of the clean face's values are from a cell of another width."], "run_times": ["a search for a fragment's layers with the learned potential PET-MAD (196 atoms): 5,414 s on 16 vCPUs (AMD EPYC).", "anneals by molecular dynamics, and relaxations with a learned potential, and not DFT (148 atoms): 151 s on one shared H100.", "relaxations with a learned potential, and not DFT, 2 runs (148 to 152 atoms): 2 s each on one shared H100.", "rev-vdW-DF2 relaxation of a slab in our DFT code, 8 runs (148 to 152 atoms): 220 to 813 s each on 16 vCPUs (AMD EPYC, Intel Xeon).", "rev-vdW-DF2 single point on a slab in our DFT code, with a search for lower electronic states, 4 runs (148 to 152 atoms): 108 to 1,862 s each on 16 vCPUs (AMD EPYC, Intel Xeon).", "a search for a fragment's poses with the learned potential PET-MAD (104 atoms): 98 s on 16 vCPUs (AMD EPYC).", "a search for a fragment's poses among spectators with the learned potential PET-MAD (152 atoms): 394 s on 16 vCPUs (AMD EPYC).", "r²SCAN+rVV10 single point on a slab in our DFT code, with a search for lower electronic states, 2 runs (148 to 152 atoms): 432 to 562 s each on 16 vCPUs (AMD EPYC).", "optB88-vdW single point on a slab in our DFT code, with a search for lower electronic states, 2 runs (148 to 152 atoms): 152 to 185 s each on 16 vCPUs (AMD EPYC).", "RPBE single point on a slab in our DFT code, with a search for lower electronic states, 2 runs (148 to 152 atoms): 149 to 167 s each on 16 vCPUs (AMD EPYC, Intel Xeon).", "rev-vdW-DF2 force constants of an adsorbate by finite differences in our DFT code (152 atoms): 860 s on 16 vCPUs (AMD EPYC)."]}